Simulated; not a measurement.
{"formula": "C10H13Cl2N3O4", "space_group": "P-1", "property": "spin–orbit splittings at the band edges", "method": {"name": "r²SCAN with spin–orbit coupling", "program": "dft", "known_error": "In our tests on 11 semiconductors with no atom heavier than tellurium, r²SCAN's split-off energies were typically 5% under the measured ones (in Carrier and Wei, arXiv:cond-mat/0403409), while its gaps are usually too narrow, and its spin splittings have had only one test against measurement (Sakano et al., arXiv:1205.3005)."}, "notes": ["The bands, and so the gap, were made self-consistent with spin–orbit coupling, with no atom moved.", "The crystal has an inversion, which with time reversal keeps every level twofold, so no band's spins are split.", "Coordinates of k are in the reciprocal axes of the conventional cell.", "The remaining notes are on the crystal's structure and ground state.", "In a crystal of molecules, the gap in r²SCAN+rVV10 was typically 35 to 45% narrower than by G₀W₀ in our tests."], "values": {"r²SCAN_gap_without_the_coupling_eV": 3.51, "r²SCAN_gap_with_the_coupling_eV": 3.51, "valence_top_at": "zone-boundary point k = (0.5, 0, 0)", "conduction_bottom_at": "zone-boundary point k = (0, 0.5, 0)", "valence_spin_splitting_meV": 0, "valence_spin_splitting_coefficient_α_eV_Å": 0, "conduction_spin_splitting_meV": 0, "conduction_spin_splitting_coefficient_α_eV_Å": 0}, "structure": {"cell": {"a": 8.028, "b": 8.365, "c": 9.868, "alpha": 85.34, "beta": 74.97, "gamma": 74.5}, "sites": [["C", "2i", 0.0017, 0.2412, 0.4887], ["C", "2i", 0.0501, 0.8339, 0.6085], ["C", "2i", 0.091, 0.0687, 0.2742], ["C", "2i", 0.1246, 0.676, 0.3988], ["C", "2i", 0.1915, 0.3312, 0.9869], ["C", "2i", 0.2301, 0.8231, 0.5925], ["C", "2i", 0.3069, 0.6639, 0.3784], ["C", "2i", 0.2963, 0.1606, 0.9233], ["C", "2i", 0.3556, 0.7378, 0.4802], ["C", "2i", 0.4442, 0.3554, 0.8218], ["H", "2i", 0.0542, 0.3611, 0.9783], ["H", "2i", 0.1419, 0.2303, 0.4764], ["H", "2i", 0.1095, 0.8696, 0.9], ["H", "2i", 0.1502, 0.8583, 0.0466], ["H", "2i", 0.1944, 0.3372, 0.096], ["H", "2i", 0.2261, 0.1189, 0.8569], ["H", "2i", 0.2729, 0.8818, 0.6665], ["H", "2i", 0.259, 0.5676, 0.9159], ["H", "2i", 0.3214, 0.0667, 1.0037], ["H", "2i", 0.4, 0.1911, 0.2177], ["H", "2i", 0.4252, 0.8958, 0.2071], ["H", "2i", 0.4332, 0.4572, 0.2433], ["H", "2i", 0.4124, 0.7805, 0.8726], ["O", "2i", 0.0406, 0.0053, 0.1852], ["O", "2i", 0.1874, 0.8006, 0.9566], ["O", "2i", 0.2511, 0.0558, 0.2742], ["O", "2i", 0.463, 0.2735, 0.1725], ["N", "2i", 0.2888, 0.4433, 0.8989], ["N", "2i", 0.4331, 0.5772, 0.2649], ["N", "2i", 0.4617, 0.1939, 0.8388], ["Cl", "2i", 0.0551, 0.5875, 0.278], ["Cl", "2i", 0.4212, 0.2783, 0.5338]], "relaxed_in": "r²SCAN+rVV10", "starting_structure": "a measured one from the Crystallography Open Database"}, "ground_state": {"method": "r²SCAN+rVV10", "program": "dft", "energy_above_hull_meV_per_atom": 228, "magnetic_order": "none"}, "notes_on_the_results": {"notes": ["Without the coupling, neither edge is a threefold level that lies clear of the other bands, so no split-off energy is given.", "The remaining notes are on the crystal's structure and ground state.", "Its volume ends 8% smaller than in the measured structure from which it began. The calculation leaves out thermal and zero-point expansion."]}, "run_times": {"this_property": ["r²SCAN single point, 2 runs (64 atoms): 17 s (75 k-points) and 19 s (18 k-points) on 16 vCPUs.", "r²SCAN single point with band energies, 3 runs (64 atoms, 18 k-points): from 14 s (bands at 15 k-points) to 50 s (bands at 60 k-points) on 16 vCPUs, summing to 86 s.", "r²SCAN+SOC single point with band energies (64 atoms, 18 k-points, with a search for the band edges over many further k-points): 1.7 min on 16 vCPUs (Intel Xeon).", "Together these used 60 vCPU-minutes."]}}